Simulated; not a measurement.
{"formula": "GaAlSb2", "space_group": "P-4m2", "property": "a dopant's or impurity's charge states, levels and formation energy", "of": {"defect": "Mg on Al's site"}, "series": ["Guests on Al's site in GaAlSb2 (P-4m2)", "Mg on Al's site in different crystals"], "results": {"r²SCAN+rVV10": {"method": {"name": "r²SCAN+rVV10 supercell at one k-point, searched from several starting structures in PBEsol, corrected for its size, and set against HSE06's band edges, with the energies of the states that are stable or nearly so from a larger supercell of 96 atoms at four k-points", "program": "VASP 6.6.1 for the supercells and the alignment of the band edges, and our DFT code for the host's permittivities, gap in HSE06 and competing phases, with our own scripts for the search, the relaxations and the size correction", "known_error": "As it's run here, 23 levels of single acceptors were 0.20 eV from measured ones on average, or 48% of their mean depth, and mostly too deep. It gave no value for 1 more, which may be the harder ones. The tests of the method as it's run here weren't blind: the calculation, and our rules for which values count, were refined after results on those cases had been seen, though nothing was fitted to them. With earlier builds and no larger supercell, a blind test missed our pass mark on 15 acceptors, whose depths were 0.20 eV from measured ones on average (75% of the mean depth), and mostly too large. Formation energies were checked only for 8 interstitial 3d metals in Si, and were 0.43 eV (16%) from measured ones on average, and mostly too low.", "formation_energies": "They are VASP's, all raised by 0.03 eV, which is our DFT code's difference from it on single points at a charge of −1, each with its own elements. That is because VASP's PAW files here are lighter."}, "values": {"host_band_gap_in_HSE06_eV": 1.09, "stable_charges": [0, -1], "transition_levels": [{"charges": "0/-1", "rests_on": "a hydrogen-like model with r²SCAN's band mass", "above_valence_band_eV": 0.02, "below_conduction_band_eV": 1.07, "kind": "shallow acceptor"}], "formation_energy_with_fermi_level_at_valence_band_top_eV": {"0": 0.99, "-1": 1.01}, "formation_energy_with_fermi_level_in_mid_gap_eV": 0.46, "growth_for_these_energies": {"favours_the_defect": "most", "chemical_potentials_from_elements_at_0_K_eV": {"Mg": -0.82, "Al": -0.48}, "in_equilibrium_with": ["elemental Sb", "solid AlSb from the Materials Project", "solid Mg₃Sb₂ from the Materials Project"]}}, "bader_charges": {"method": "Bader's partition of r²SCAN+rVV10's density in our DFT code, on VASP's structures and spins, in units of e. They are usually much smaller than formal charges.", "by_the_cell's_charge": {"−1": {"guest": 1.54, "atom_that_it_replaces": 1.84, "nearest_neighbours": [{"element": "Sb", "count": 4, "mean_charge": -1.13, "in_the_perfect_crystal": -1.12}]}}}, "second_code": {"method": "Our DFT code repeated the stable states in r²SCAN+rVV10 as single points on VASP's structures and spins, with its own PAW files and its own energies of the elements. It then searched each for a lower electronic state, with the spin free and the atoms held. The structures, the band edges, any change in a larger supercell and any hydrogen-like estimate are taken from the first calculation, so those aren't checked.", "formation_energy_from_the_elements_in_mid_gap": {"VASP_eV": 0.1, "dft_eV": 0.12}, "search_by_charge": {"−1": "It found no state more than 0.05 eV lower."}}}, "HSE06": {"method": {"name": "HSE06 supercell at one k-point, with the atoms relaxed from where r²SCAN+rVV10 left them after a search in PBEsol, and corrected for its size, with r²SCAN+rVV10's changes of energy in a larger supercell of 96 atoms at four k-points", "program": "Our DFT code, after the semilocal runs in VASP 6.6.1, with our own scripts for the search, the relaxations and the size correction", "known_error": "As it's run here, 22 levels of single acceptors were 0.12 eV from measured ones on average, or 29% of their mean depth. It gave no value for 2 more, which may be the harder ones. The tests of the method as it's run here weren't blind: the calculation, and our rules for which values count, were refined after results on those cases had been seen, though nothing was fitted to them."}, "values": {"host_band_gap_eV": 1.09, "stable_charges": [0, -1], "transition_levels": [{"charges": "0/-1", "rests_on": "a hydrogen-like model with r²SCAN's band mass", "above_valence_band_eV": 0.02, "below_conduction_band_eV": 1.07, "kind": "shallow acceptor"}]}}, "DD-RSH-CAM": {"method": {"name": "DD-RSH-CAM supercell at one k-point, with the atoms relaxed from where r²SCAN+rVV10 left them after a search in PBEsol, and corrected for its size, with r²SCAN+rVV10's changes of energy in a larger supercell of 96 atoms at four k-points", "program": "Our DFT code, after the semilocal runs in VASP 6.6.1, with our own scripts for the search, the relaxations and the size correction", "known_error": "As it's run here, 20 levels of single acceptors were 0.53 eV from measured ones on average, or 122% of their mean depth, and mostly too deep. We count that as a miss. It gave no value for 4 more, which may be the harder ones. The tests of the method as it's run here weren't blind: the calculation, and our rules for which values count, were refined after results on those cases had been seen, though nothing was fitted to them."}, "values": {"host_band_gap_eV": 1.16, "stable_charges": [0, -1], "transition_levels": [{"charges": "0/-1", "rests_on": "a hydrogen-like model with r²SCAN's band mass", "above_valence_band_eV": 0.02, "below_conduction_band_eV": 1.14, "kind": "shallow acceptor"}]}}}, "agreement": "The functionals r²SCAN+rVV10, HSE06 and DD-RSH-CAM agree that this defect can turn negative (an acceptor level), and that it is stable at a charge of 0 and −1. A level counts here however deep it is, and needn't dope the crystal. The one level that can be compared is (0/−1): r²SCAN+rVV10, HSE06 and DD-RSH-CAM make it shallow by the same hydrogen-like model, and differ by under 1% of the gap. These results aren't independent: the hybrids start from r²SCAN+rVV10's structures and spins, or from each other's, and try no other charge, and r²SCAN+rVV10 takes HSE06's band edges.", "formation_energy_from_the_elements_in_mid_gap": {"about": "The guest comes from its element at 0 K, and any atom that it replaces returns to its own, so no compound limits their chemical potentials. The Fermi level is in the middle of HSE06's gap, and each method has its own lowest charge there. The elements have r²SCAN's structures and magnetic orders in each method, but for weak moments and moves worth under 0.05 eV, and any change that r²SCAN found in a larger supercell is added in each. Unless it's noted otherwise, the r²SCAN and rev-vdW-DF2 values are VASP's, shifted by our DFT code's difference from it on single points in r²SCAN. The HSE06 value comes from the same code and supercells as its levels, with no dispersion forces. The rev-vdW-DF2 value comes from single points in VASP on r²SCAN's structures and spins, at each charge within 0.5 eV of the lowest in r²SCAN. HSE06's and rev-vdW-DF2's formation energies haven't been checked against measurements.", "r²SCAN+rVV10": {"program": "VASP, shifted towards our DFT code", "charge": -1, "energy_eV": 0.12}, "HSE06": {"program": "our DFT code", "charge": -1, "energy_eV": 0.19, "by_charge_with_fermi_level_at_valence_band_top_eV": {"−1": 0.74}}, "rev-vdW-DF2": {"program": "VASP, shifted towards our DFT code", "charge": -1, "energy_eV": 0.18}, "agreement": {"on_the_sign": "they agree", "spread_eV": 0.07, "spread_as_percent_of_the_mean_size": 43}}, "explaining_quantities": {"about": "These are for the first supercell, and the charges that came out stable, except those whose energy is only an estimate. Each functional relaxes from the last one's structure, and stops once it's predicted to gain under 8 meV more (16 in r²SCAN, after its first step), so distances may be a few hundredths of an Å off its own minimum, or still the last one's. One k-point can split bonds that should be equal, by as much as 6% for a soft centre in a narrow gap, and so a splitting of that size doesn't show a real distortion. A guest's move off its site may be false too. Orbitals are Kohn–Sham ones at the supercell's one k-point, which misses the band edges, and count from that functional's own valence-band top with no correction for the cell's charge, so they aren't transition levels. The nearest atoms needn't all be bonded.", "host_band_edges_on_r²SCAN+rVV10's_structure_with_the_mean_potentials_aligned": {"r²SCAN+rVV10": {"valence_band_top_eV": 0.0, "conduction_band_bottom_eV": 0.73}, "HSE06": {"valence_band_top_eV": -0.23, "conduction_band_bottom_eV": 0.86}}, "host_static_permittivity_in_r²SCAN_principal_values": [13.6, 13.6, 13.6], "r²SCAN+rVV10": {"moments_and_shares": "within VASP's atomic spheres", "nearest_atoms_of_the_replaced_atom_Å": {"Sb": [2.66, 2.66, 2.66, 2.66]}, "by_charge": {"-1": {"no_atom_moved_in_this_functional": true, "nearest_atoms_Å": {"Sb": [2.73, 2.73, 2.73, 2.74]}, "guest_off_its_site_Å": 0.01, "largest_move_of_a_host_atom_Å": 0.08, "the_cell's_moment_μB": 0, "highest_filled_orbital": {"eV": -0.05, "percent_on_the_guest": 1}, "lowest_empty_orbital": {"eV": 1.49, "percent_on_the_guest": 0}}}}, "HSE06": {"moments_and_shares": "Hirshfeld's and Voronoi's, in our DFT code", "nearest_atoms_of_the_replaced_atom_Å": {"Sb": [2.65, 2.65, 2.66, 2.66]}, "by_charge": {"-1": {"no_atom_moved_in_this_functional": true, "nearest_atoms_Å": {"Sb": [2.72, 2.73, 2.73, 2.73]}, "guest_off_its_site_Å": 0.01, "largest_move_of_a_host_atom_Å": 0.08, "the_cell's_moment_μB": 0, "highest_filled_orbital": {"eV": -0.09, "percent_on_the_guest": 2}, "lowest_empty_orbital": {"eV": 1.87, "percent_on_the_guest": 1}}}}, "DD-RSH-CAM": {"moments_and_shares": "Hirshfeld's and Voronoi's, in our DFT code", "nearest_atoms_of_the_replaced_atom_Å": {"Sb": [2.65, 2.65, 2.65, 2.65]}, "by_charge": {"-1": {"no_atom_moved_in_this_functional": true, "nearest_atoms_Å": {"Sb": [2.72, 2.72, 2.73, 2.73]}, "guest_off_its_site_Å": 0.01, "largest_move_of_a_host_atom_Å": 0.08, "the_cell's_moment_μB": 0, "highest_filled_orbital": {"eV": -0.08, "percent_on_the_guest": 2}, "lowest_empty_orbital": {"eV": 1.86, "percent_on_the_guest": 1}}}}}, "structure": {"host": {"relaxed_in": "r²SCAN+rVV10", "relaxed_by": "our DFT code", "cell": {"a": 4.338, "c": 6.129}, "sites": [["Ga", "1a", 0, 0, 0], ["Al", "1c", 0.5, 0.5, 0.5], ["Sb", "2g", 0, 0.5, 0.2487]], "starting_structure": "an ordered model of a disordered alloy, made by putting other elements into a structure from the Materials Project or the Crystallography Open Database and relaxing it with the learned potential PET-OMat"}, "defect_in_r²SCAN+rVV10": {"supercell_vectors_Å": [[-4.338, -8.677, -6.129], [4.338, -8.677, 6.129], [-8.677, 4.338, 6.129]], "the_16_nearest_atoms_from_the_guest_by_charge_Å": {"-1": [["Sb", -0.01, -2.22, 1.58], ["Sb", 0.01, 2.22, 1.59], ["Sb", -2.22, -0.01, -1.6], ["Sb", 2.22, 0.01, -1.59], ["Al", -0.02, 4.33, 0.02], ["Al", 0.01, -4.33, 0.03], ["Al", 4.34, 0.02, -0.01], ["Ga", 2.15, -2.2, 3.08], ["Al", -4.35, -0.01, -0.05], ["Ga", -2.16, 2.21, 3.07], ["Ga", -2.16, -2.19, 3.08], ["Ga", 2.2, -2.15, -3.08], ["Ga", -2.21, 2.15, -3.08], ["Ga", 2.19, 2.16, -3.09], ["Ga", -2.22, -2.15, -3.09], ["Ga", 2.15, 2.22, 3.09]]}}}, "notes": {"on all the methods": ["Charges from +1 to −1 were calculated, in a supercell of 48 atoms whose images lie 11.5 Å apart. There, at one mean-value k-point, away from Γ, VASP relaxed 13 defect structures with PBEsol, and then, with r²SCAN+rVV10, the best at each charge that the defect held. A relaxation stops, often at its first step in the second functional, once it is predicted to gain under 4 meV more in the first or 8 meV in the second (16 after its first step), and that gain is counted. One that runs out of steps may have up to 50 meV left. The size correction (after Kumagai and Oba) uses a static permittivity of 13.6. Of the structures in PBEsol, 4 began from random distortions, at a charge of −1. Where PBEsol left other forms near the best there, the lowest few were relaxed in r²SCAN+rVV10 too. That stage found no clearly lower state that is counted.", "Only the nearest neighbours are listed, so longer bonds may be left out.", "Every value leaves out spin–orbit coupling, which in r²SCAN+rVV10 narrows the host's gap by 0.21 eV (28%).", "The host was relaxed with its symmetry kept. On a coarser k-mesh that both codes took, VASP's gap with the supercell's PAW files differs from our DFT code's in HSE06 by +0.032 eV (+2.9%), and in DD-RSH-CAM by +0.132 eV (+11.2%). The conduction-band bottom is set by our DFT code's gap, so depths below it from VASP's cells would change by as much against VASP's own.", "DD-RSH-CAM's share of exact exchange comes from the electronic permittivity in r²SCAN, and wasn't made self-consistent. Fitted to the screening in the random-phase approximation on r²SCAN's bands, its inverse range is 1.15 Å⁻¹.", "The search can still miss a lower structure. In 91 settled defects of a random sample, twelve further random starting structures at each charge that they held lowered the least energy at some Fermi level by over 0.1 eV in 11, in r²SCAN's first supercell. The median of those falls was 0.4 eV (17% of the gap), and the largest 1.9 eV. Counting unstable charges too, 27 of 424 states fell by over 0.1 eV. This record's values include no such further random structures.", "To scale any error here, 0.1 eV is 9.1% of this crystal's gap in HSE06. The tests and other runs of ours that the methods' notes cite mostly used earlier builds of the programs."], "on r²SCAN+rVV10": ["Aligned by the mean electrostatic potential, HSE06's valence-band top lies 0.23 eV below r²SCAN+rVV10's, and its conduction-band bottom 0.13 eV above r²SCAN+rVV10's, whose gap is 0.73 eV with the supercell's settings. Unless it is said below, a deep level stays put while those edges move, so its depth changes by that edge's shift.", "With r²SCAN+rVV10, VASP also relaxed the states that are stable or nearly so in a larger supercell, of 96 atoms whose images lie 15.0 Å apart, and corrected them likewise. That changed their energies by 0.00 eV at −1. In that cell they and the perfect crystal were last relaxed with four k-points in place of one, which by itself changed their energies by up to 0.01 eV. The results include those changes, while the structures are the first cell's. Any other charge takes the change of the nearest one that was repeated. Counting from the valence-band top, the first cell alone gave (0/−1) shallow, about 0.022 eV from the valence-band top by a hydrogen-like model.", "The level (0/−1) is shallow: no deeper state of its hole was found by a search that began in PBEsol, and a hydrogen-like model with a calculated band mass of 0.3 free-electron masses binds it by roughly 0.022 eV.", "At a charge of −1, it has 4 Sb at 2.73 Å, where Al had 4 Sb at 2.66 Å.", "These energies put the crystal 4 meV per atom above its competing phases of other formulas, which is within the functional's error, so it is taken as level with them, which narrows the chemical potentials' range or fixes them.", "With the Fermi level less than 0.08 eV below the conduction-band bottom its energy is below zero, so it would form until it had pushed the Fermi level back.", "The chemical potentials rest on energies at 0 K in r²SCAN+rVV10, by our DFT code, of the elements, the host and any competing phases, each relaxed within its symmetry and searched for lower magnetic states in small cells. Those phases were picked from lists of known and predicted crystals by earlier calculations and learned potentials' estimates, so one may have been missed. Unmeasured cells that seem to be only the host with a little of the guest weren't counted."], "on HSE06": ["Our DFT code then relaxed the perfect cell and two of the defect's structures in HSE06, on the same lattice but without dispersion forces. The perfect cell's atoms moved by up to 0.01 Å, which gained 0.00 eV, and the defect's structures were given the same moves beforehand. The valence-band top and the gap of 1.09 eV are HSE06's by our DFT code for the crystal's own cell, whose atoms were relaxed likewise, but on a k-mesh and with its symmetry kept. That hardly changed the gap.", "At each structure's end our DFT code searched for a lower electronic state, with the net spin free. The atoms were held in that search, so it can miss a state that is lower only once they have moved. For the states that count it found none more than 0.03 eV lower.", "With r²SCAN+rVV10, VASP also relaxed the states that are stable or nearly so in a larger supercell, of 96 atoms whose images lie 15.0 Å apart, and corrected them likewise. That changed their energies by 0.00 eV at −1. In that cell they and the perfect crystal were last relaxed with four k-points in place of one, which by itself changed their energies by up to 0.01 eV. HSE06 wasn't run in that cell, and its energies at those charges are given the same changes. Any other charge takes the change of the nearest one that was repeated.", "As the Fermi level rises through the gap, the defect's charge goes from 0 to −1. (0/−1) is shallow: no deeper state of its hole was found, and a hydrogen-like model with a calculated band mass of 0.3 free-electron masses binds it by roughly 0.022 eV. No positive state was found to be stable in the gap.", "Counting from the valence-band top, the study from r²SCAN+rVV10's energies, in the same gap, has (0/−1) shallow, about 0.022 eV from the valence-band top by a hydrogen-like model.", "At a charge of −1, it has 4 Sb at 2.73 Å, where Al had 4 Sb at 2.66 Å.", "In HSE06 some of the charge is in a band at a charge of 0, so that state is left out.", "The defect's own relaxation in HSE06 gained 0.00 eV at −1.", "These further numbers aren't settled. A state at a charge of 0 isn't counted, since some of the charge is in a band. If it is counted, then by HSE06's own states, at 0 and −1, (0/−1) lies 0.12 eV above the valence-band top. The energy of so spread a hole depends on the cell. At its one k-point, the perfect crystal's highest filled level lies 0.19 eV below the valence-band top, and the hole gains up to 0.09 eV by exchange with itself.", "A shallow level's depth isn't the hybrid's own, since the model takes the mass and permittivity that the study in r²SCAN used."], "on DD-RSH-CAM": ["Our DFT code then relaxed the perfect cell and two of the defect's structures in DD-RSH-CAM, on the same lattice but without dispersion forces. The perfect cell's atoms moved by up to 0.02 Å, which gained 0.02 eV, and the defect's structures were given the same moves beforehand. The valence-band top and the gap of 1.16 eV are DD-RSH-CAM's by our DFT code for the crystal's own cell, whose atoms were relaxed likewise, but on a k-mesh and with its symmetry kept. That narrowed the gap by 0.01 eV. DD-RSH-CAM's share of exact exchange falls from 100% at short range to 8% at long range, which is the inverse of the crystal's electronic permittivity, and is half way between at 0.4 Å.", "At each structure's end our DFT code searched for a lower electronic state, with the net spin free. The atoms were held in that search, so it can miss a state that is lower only once they have moved. For the states that count it found none more than 0.03 eV lower.", "With r²SCAN+rVV10, VASP also relaxed the states that are stable or nearly so in a larger supercell, of 96 atoms whose images lie 15.0 Å apart, and corrected them likewise. That changed their energies by 0.00 eV at −1. In that cell they and the perfect crystal were last relaxed with four k-points in place of one, which by itself changed their energies by up to 0.01 eV. DD-RSH-CAM wasn't run in that cell, and its energies at those charges are given the same changes. Any other charge takes the change of the nearest one that was repeated.", "As the Fermi level rises through the gap, the defect's charge goes from 0 to −1. (0/−1) is shallow: no deeper state of its hole was found, and a hydrogen-like model with a calculated band mass of 0.3 free-electron masses binds it by roughly 0.022 eV. No positive state was found to be stable in the gap.", "Counting from the valence-band top, the study from r²SCAN+rVV10's energies, in HSE06's gap of 1.1 eV, has (0/−1) shallow, about 0.022 eV from the valence-band top by a hydrogen-like model.", "At a charge of −1, it has 4 Sb at 2.72 Å, where Al had 4 Sb at 2.65 Å.", "In DD-RSH-CAM some of the charge is in a band at a charge of 0, so that state is left out.", "The defect's own relaxation in DD-RSH-CAM gained 0.00 eV at −1.", "These further numbers aren't settled. A state at a charge of 0 isn't counted, since some of the charge is in a band. If it is counted, then by DD-RSH-CAM's own states, at 0 and −1, (0/−1) lies 0.17 eV above the valence-band top. The energy of so spread a hole depends on the cell. At its one k-point, the perfect crystal's highest filled level lies 0.19 eV below the valence-band top, and the hole gains up to 0.14 eV by exchange with itself.", "A shallow level's depth isn't the hybrid's own, since the model takes the mass and permittivity that the study in r²SCAN used."]}, "run_times": ["HSE06 single point, with a search for lower states, in our DFT code (48 atoms): 128 s on 8 vCPUs (AMD EPYC).", "HSE06 relaxation, with a search for lower states, in our DFT code, 3 runs (48 atoms): 73 to 170 s each on 8 vCPUs (AMD EPYC).", "HSE06 band edges of the host in our DFT code (4 atoms): 7 s on 16 vCPUs (AMD EPYC).", "HSE06 relaxation of the host's own cell in our DFT code (4 atoms): 20 s on 8 vCPUs (Intel Xeon).", "HSE06 band edges of the host in our DFT code (4 atoms): 28 s on 8 vCPUs (Intel Xeon).", "DD-RSH-CAM single point, with a search for lower states, in our DFT code (48 atoms): 149 s on 8 vCPUs (AMD EPYC).", "DD-RSH-CAM relaxation, with a search for lower states, in our DFT code, 3 runs (48 atoms): 109 to 305 s each on 8 vCPUs (AMD EPYC).", "DD-RSH-CAM band edges of the host in our DFT code (4 atoms): 7 s on 16 vCPUs (AMD EPYC).", "DD-RSH-CAM relaxation of the host's own cell in our DFT code (4 atoms): 11 s on 8 vCPUs (AMD EPYC).", "DD-RSH-CAM band edges of the host in our DFT code (4 atoms): 43 s on 8 vCPUs (Intel Xeon).", "HSE06 single point of a reference in our DFT code, 2 runs (1 to 2 atoms): 11 to 17 s each on 8 vCPUs (AMD EPYC).", "r²SCAN+rVV10 single point, with a search for lower states, in our DFT code, 2 runs (48 atoms): 46 to 51 s each on 8 vCPUs (AMD EPYC).", "r²SCAN+rVV10 single point of a reference in our DFT code, 2 runs (1 to 2 atoms): 4 to 5 s each on 8 vCPUs (AMD EPYC, Intel Xeon)."]}